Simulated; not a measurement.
{"formula": "ZnO", "space_group": "P3m1", "property": "spin–orbit splittings at the band edges", "method": {"name": "r²SCAN with spin–orbit coupling", "program": "dft", "known_error": "In our tests on 11 semiconductors with no atom heavier than tellurium, r²SCAN's split-off energies were typically 5% under the measured ones (in Carrier and Wei, arXiv:cond-mat/0403409), while its gaps are usually too narrow, and its spin splittings have had only one test against measurement (Sakano et al., arXiv:1205.3005)."}, "notes": ["The bands, and so the gap, were made self-consistent with spin–orbit coupling, with no atom moved.", "The remaining notes are on the crystal's structure and ground state.", "The gap of an oxide of Zn, Cd, In or tetravalent Sn in r²SCAN is often half the real one."], "values": {"r²SCAN_gap_without_the_coupling_eV": 1.2, "r²SCAN_gap_with_the_coupling_eV": 1.17, "valence_top_at": "Γ", "conduction_bottom_at": "Γ", "valence_spin_splitting_meV": 0, "valence_spin_splitting_coefficient_α_eV_Å": "under 0.05", "conduction_spin_splitting_meV": 0, "conduction_spin_splitting_coefficient_α_eV_Å": "under 0.05"}, "measured": ["Measured on ZnO (phase not stated): band gap 3.4 eV (Zn-excess phosphor).", "Measured on ZnO (P63mc): band gap 3.4 eV.", "Measured on ZnO (P63mc): band gap 3.2 eV (300 K)."], "structure": {"cell": {"a": 3.229, "c": 15.686}, "sites": [["Zn", "1a", 0, 0, 0], ["Zn", "1a", 0, 0, 0.3334], ["Zn", "1a", 0, 0, 0.6665], ["Zn", "1b", "1/3", "2/3", 0.1669], ["Zn", "1b", "1/3", "2/3", 0.4999], ["Zn", "1c", "2/3", "1/3", 0.8334], ["O", "1a", 0, 0, 0.1261], ["O", "1a", 0, 0, 0.4592], ["O", "1a", 0, 0, 0.7927], ["O", "1b", "1/3", "2/3", 0.2927], ["O", "1b", "1/3", "2/3", 0.6258], ["O", "1c", "2/3", "1/3", 0.9592]], "relaxed_in": "r²SCAN", "starting_structure": "a calculated one from the Alexandria database"}, "ground_state": {"method": "r²SCAN", "program": "dft", "energy_above_hull_meV_per_atom": 0, "magnetic_order": "none"}, "notes_on_the_results": {"notes": ["Without the coupling, neither edge is a threefold level that lies clear of the other bands, so no split-off energy is given.", "Spins at the valence edge: the band's two branches lie within 1 meV of each other. Near Γ they have no splitting that is linear in k, or one with a coefficient under 0.05 eV Å. The fit gives about 0.014, which is too small to be resolved here.", "Spins at the conduction edge: the band's two branches lie within 1 meV of each other. Near Γ they have no splitting that is linear in k, or one with a coefficient under 0.05 eV Å."]}, "run_times": {"this_property": ["r²SCAN+SOC single point with band energies (12 atoms, 98 k-points, with a search for the band edges over many further k-points): 22 s on 16 vCPUs (AMD EPYC)."]}}